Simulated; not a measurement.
{"formula": "RbTlPb2I6", "space_group": "R3", "property": "Bader charges", "method": {"name": "r²SCAN+rVV10, with Bader's analysis of the density", "program": "our DFT code", "known_error": "In our tests on over 100 crystals, our DFT code's and VASP's mean charges of an element differed by 0.01 e in the median, and by about 0.3 e at most, in perchlorates, where our DFT code's match a calculation with all the electrons."}, "notes": ["A Bader charge is not an oxidation state: in a salt it's usually smaller, and in an alloy it also counts how the atoms share the space.", "Our own script averages the atoms' charges, and gives any maximum of the density on a bond between two like atoms of a non-metal or metalloid to those atoms.", "The values leave out spin–orbit coupling.", "The remaining notes are on the crystal's structure and ground state.", "Without spin–orbit coupling, the gap in r²SCAN+rVV10 of a halide of Tl or Pb is typically about 10% too narrow.", "With spin–orbit coupling a gap in r²SCAN+rVV10 is usually too narrow, so it needn't be nearer the real one than the gap without."], "values": {"mean_charges_e": {"Rb": 0.85, "Tl": 0.63, "Pb": 1.02, "I": -0.59}, "mean_basin_volumes_Å3": {"Rb": 30.7, "Tl": 35.6, "Pb": 26.7, "I": 54.3}}, "structure": {"cell": {"a": 8.639, "c": 21.403}, "sites": [["Rb", "3a", 0, 0, 0], ["Tl", "3a", 0, 0, 0.4876], ["Pb", "3a", 0, 0, 0.2796], ["Pb", "3a", 0, 0, 0.7838], ["I", "9b", 0.0102, 0.3923, 0.538], ["I", "9b", 0.0128, 0.6024, 0.0389]], "relaxed_in": "r²SCAN+rVV10", "starting_structure": "a calculated one from the Alexandria database"}, "ground_state": {"method": "r²SCAN+rVV10", "program": "our DFT code", "energy_above_hull_meV_per_atom": 52, "magnetic_order": "none"}, "notes_on_the_results": {"notes": ["The basins leave out 3% of the cell, where the density is under 0.001 electrons per bohr³."]}, "run_times": {"this_property": ["Our DFT code, r²SCAN+rVV10 single point with Bader charges (10 atoms, 98 k-points): 46 s on 4 vCPUs (Intel Xeon)."]}}